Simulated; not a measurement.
{"formula": "Tl3BSe3", "space_group": "P2_1/m", "property": "lattice thermal conductivity", "of": {"temperature_K": 600}, "method": {"name": "the phonons' Boltzmann equation with three-phonon, four-phonon and isotope scattering, and wave-like tunnelling between branches, on forces from r²SCAN+rVV10", "program": "The DFT code, phono3py 4.13 and FourPhonon 1.3, with our own scripts for the force constants", "known_error": "In our tests near 300 K, some in PBEsol, crystals that were too anharmonic for this method or had imaginary modes came out at 0.3 to 4 times the measured value."}, "notes": ["An element's sites are numbered in the order in which the structure lists them.", "Wavevectors q are in the reciprocal axes of the conventional cell.", "The vibrations are calculated without spin–orbit coupling, which can shift them with such heavy atoms.", "The remaining notes are on the crystal's structure and ground state.", "Without spin–orbit coupling, a narrow gap in r²SCAN+rVV10 of a compound of Sb, Te, Hg or Tl can be too wide as well as too narrow.", "With spin–orbit coupling a gap in r²SCAN+rVV10 is usually too narrow, so it needn't be nearer the real one than the gap without."], "caution": "Some of these results are doubtful; see the notes after them.", "values": {"conductivity_W_per_m_K": null}, "structure": {"cell": {"a": 5.546, "b": 10.098, "c": 6.832, "beta": 97.01}, "sites": [["Tl", "2e", 0.1921, 0.25, 0.0201], ["Tl", "4f", 0.2679, 0.5571, 0.6672], ["B", "2e", 0.6071, 0.25, 0.7389], ["Se", "2e", 0.3106, 0.25, 0.5519], ["Se", "4f", 0.2456, 0.5822, 0.1669]], "relaxed_in": "r²SCAN+rVV10", "starting_structure": "a measured one from the Crystallography Open Database"}, "ground_state": {"method": "r²SCAN+rVV10", "program": "dft", "energy_above_hull_meV_per_atom": 0, "magnetic_order": "none"}, "notes_on_the_results": {"notes": ["The conductivity isn't settled, since in displacements as large as thermal motion's at 600 K the cubic forces are 30.1% of the harmonic ones, and we trust force constants of the lattice at rest only up to 30%. The fitted force constants give no imaginary phonon.", "Its phonons' widths are on average 27.3% of their frequencies, counting none as over 100%, where we trust this perturbation theory only up to 8%. Without four-phonon scattering, whose calculated rates are unsure once they are so high, the mean width would be 13.4%. The solution itself came to 0.22 W/(m K), as a mean over directions. That and the figures below may be far off, and count as no values. In our tests, crystals that were too anharmonic mostly came out at 0.4 to 0.9 times their measured conductivities, but CuI at 4 times. The force constants were fitted to the forces in 100 randomly displaced supercells, with Born charges found by perturbation theory with r²SCAN.", "By direction, the solution came to 0.21 W/(m K) along a, 0.25 along b and 0.19 along c, and its principal values are 0.14, 0.25 and 0.27. The lowest lies 37° from c.", "The heat capacity is 1.49 MJ/(m³ K). In displacements as large as classical thermal motion's, the cubic forces are 30% of the harmonic ones. The strongest bonds set that figure, which says little of a loosely held atom. Over all the modes, most of which carry little heat, the phonons' widths are on average 27.3% of their frequencies, and would be 13.4% without four-phonon scattering. Four-phonon collisions make 38% of the scattering of those that carry the heat.", "Half of the heat is carried by phonons below 16 cm⁻¹, and nine tenths below 56, in a spectrum that reaches 723 and whose widest gap runs from 362 to 705. Half is carried by free paths of over 2.1 nm, in modes that hold 0.71% of the heat capacity. Half is carried by phonons that are faster than 0.91 km/s, and half by those that live longer than 2.2 ps. These medians follow whichever modes still carry the heat, so more scattering can raise them.", "By frequency, in steps of 10 cm⁻¹ from zero, the shares of the heat are 25, 37, 15, 7, 4, 2, 2 and 2%, with 5% above 80. By branch, counted from the lowest at each wavevector, the first 6 carry 21, 25, 21, 6, 4 and 2%, and the other 36 together 21%.", "These are the 8 modes with the largest shares of the heat on this mesh of 495 wavevectors, each with its number of equivalent wavevectors, its frequency, speed and lifetime, and their joint share: branch 3 at q = (0, 0, 1/9), ×2, 13 cm⁻¹, 2.3 km/s, 5.3 ps, 3.1%; branch 2 at q = (1/11, 0, 0), ×2, 6 cm⁻¹, 1.2 km/s, 18 ps, 3.0%; branch 3 at q = (0, 1/5, 0), ×2, 14 cm⁻¹, 2.0 km/s, 4.9 ps, 2.9%; branch 2 at q = (0, 0, 1/9), ×2, 5 cm⁻¹, 1.1 km/s, 19 ps, 2.9%; branch 2 at q = (0, 1/5, 0), ×2, 8 cm⁻¹, 1.1 km/s, 14 ps, 2.6%; branch 3 at q = (1/11, 0, 0), ×2, 10 cm⁻¹, 1.8 km/s, 7.0 ps, 2.5%; branch 3 at q = (0, 1/5, 1/9), ×4, 17 cm⁻¹, 1.7 km/s, 3.2 ps, 2.3%; branch 1 at q = (0, 1/5, 1/9), ×4, 8 cm⁻¹, 1.0 km/s, 7.5 ps, 1.8%. The modes nearest Γ also stand for the longer waves that the mesh misses, so their shares, and those of the lowest frequencies, depend on the mesh. The four-phonon rates are sampled at random, so the lifetime and share of a mode that is scattered mostly that way can be far off.", "It would be 22% higher without four-phonon scattering, the same with one isotope of each element, and the same by relaxation times, which treat every collision as resisting the flow. Tunnelling between modes gives 72% of it, or 0.16 W/(m K), which is left out of the shares of the heat above. Our own correction for the longest sound waves, which phono3py's mesh samples poorly, gives 4% of the conductivity. In grains of 100 nm, whose walls scatter every phonon, it is 0.22 W/(m K), or 100% as much. That includes 0.16 W/(m K) of tunnelling, which was calculated again with the walls' scattering added to the modes' widths. Of the heat in those grains, tunnelling aside, half is carried below 17 cm⁻¹ and nine tenths below 58, and the lowest three branches carry 65%. With tunnelling, the conductivity within such a grain is 0.20 W/(m K) along a, 0.25 along b and 0.19 along c. Tunnelling isn't calculated again for the mean values without four-phonon scattering and with one isotope of each element, but is held at 0.16 W/(m K).", "By the fitted force constants, the lowest optical mode at Γ is 19 cm⁻¹, with 81% of its kinetic energy on Tl (75% on Tl2) and 19% on Se (18% on Se2); and the lowest mode of the waves that double the cell, at q = (0, 1/2, 0), is 13 cm⁻¹, moving the atoms mostly along c, with 73% of its kinetic energy on Tl (52% on Tl2 and 20% on Tl1) and 27% on Se (18% on Se2). Under 40 cm⁻¹ the fit can be off by tens of cm⁻¹, and can hide a weak instability. A mode can be low because its atoms are heavy, so these shares needn't show which atom is held most loosely.", "At 600 K its phonons are strongly damped. Heat then also shifts their frequencies, which is left out, and can change the value by a third or more.", "A separate calculation of its harmonic spectrum, by frozen waves, found no imaginary mode at its own wavevectors."]}, "run_times": {"this_property": ["Drawing of randomly displaced supercells: 1 s on 4 vCPUs (Intel Xeon).", "r²SCAN+rVV10 single point, 104 runs: from 8 s (56 atoms, 4 k-points) to 42 s (70 atoms, 2×2×2 k-mesh) on 16 vCPUs, summing to 34 min.", "r²SCAN DFPT permittivity and Born charges with their ground state (14 atoms, 60 k-points, further k-points of its own for the field's response): 1.8 min on 16 vCPUs (AMD EPYC).", "phono3py and FourPhonon, phonon Boltzmann transport with three-phonon scattering and randomly sampled four-phonon processes, after a fit of force constants to given forces (14 atoms, 495 three-phonon q-points): 3.7 min on 16 vCPUs (AMD EPYC).", "Together these used 10 vCPU-hours."]}}